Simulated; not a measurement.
{"formula": "ZnInGaO4", "crystal": "ordered InGaZnO4", "space_group": "R3m", "property": "how much a point defect lowers the lattice thermal conductivity", "of": {"defect": "Sn on In's site", "site": "3a (0, 0, 0.2153)", "charge": 1, "unpaired_electrons": 0, "guest's_distance_from_that_site_in_r²SCAN_Å": 0.01, "masses_amu": {"Sn": 118.7, "In": 114.8}, "1e20_per_cm3_as_percent_of_the_atoms": 0.12}, "series": ["Defects on In's site in ordered InGaZnO4, at a charge of +1, as scatterers of heat", "Sn on In's site in ordered InGaZnO4, at each charge, as a scatterer of heat", "Sn on In's site in different crystals, at a charge of +1, as a scatterer of heat"], "method": {"programs": "VASP 6.6.1 for the forces, phono3py 4.13 for three-phonon scattering and the Boltzmann equation, FourPhonon 1.3 for four-phonon scattering, and our own scripts for the sum over the three lowest branches, isotope scattering (by Tamura's formula), relaxations, force constants and T-matrix", "steps": ["The defect's spin and starting structure were taken from a separate search of ours in VASP, among several structures. By that search's energies in r²SCAN, set against HSE06's band edges, this is its stable charge for Fermi levels from 0 to 3 eV above the valence-band top, in a gap of 3.03 eV.", "It was relaxed in r²SCAN in supercells of 63 and 175 sites, and from r²SCAN's structure in HSE06 and in PBEsol in 63, each at that method's own lattice constants, in a uniform background charge. Its distances and stretching constants are given for the large supercell in r²SCAN, and for the small one in the other two.", "In each of those, force constants were calculated for the guest and its first neighbours, and for any far-moved or spin-bearing atoms and their neighbours, by moves of ±0.02 Å, with symmetry used for equivalent atoms. In r²SCAN's small supercell that was done for the nearest 14 atoms, out to about the second neighbours, and every method takes the outer ones' part from there. HSE06 and PBEsol take the change from the small supercell to the large one from r²SCAN. Further out, to about 9 Å, the change in the force constants comes from the defect's strain and the pure crystal's third-order constants.", "Each phonon's rate of scattering is the T-matrix's, which holds to all orders for one defect in an endless crystal (after Mingo and others, 2010). It's averaged over the defect's orientations, multiplied by the concentration, and added to the phonon's other rates. A rate that is given for a frequency is a weighted mean over the phonons within about 12% of it, each scaled to it as the fourth power (or within about 20% and as the square, for the pure crystal's). So near a sharp resonance it can be far from the rate at that very frequency. Mass and bonds interfere, so their separate parts don't add up to the whole. A resonance here is a frequency at which one scattering channel's phase shift rises through an odd multiple of π/2, where that channel scatters as strongly as it can. It may be sharp or very broad, and is counted only if the shift goes on by at least 0.1π before it falls back. The shifts are found with the crystal's spectrum smoothed over about 0.2% of its highest frequency, so a resonance that needs a sharper feature of that spectrum, such as a flat band's edge, isn't counted. In 200 tests on coarser grids of frequencies and wavevectors, 96% gave the same result within 3%. In the others the lowest resonance moved by up to 60%, or was found on only one grid.", "The pure crystal was relaxed in each method, at 0 K and with no thermal expansion. HSE06's was relaxed in r²SCAN with the hybrid's change in the forces and stress added, as found in a supercell of 63 atoms.", "Its harmonic force constants come from moving each atom by ±0.02 Å, in r²SCAN in a supercell of 224 atoms. HSE06's and PBEsol's are those, plus the method's own difference from r²SCAN in 63 atoms. Each supercell has one k-point, away from Γ, and a cutoff of 420 eV. The dipoles' long-range part has VASP's Born charges in PBEsol, and the electronic permittivity in r²SCAN from our DFT code. It's multiplied by 1.07 in HSE06 and 0.89 in PBEsol, as fitted to their distant force constants.", "Its third- and fourth-order constants were fitted to the forces in small, randomly shaken supercells, in r²SCAN and in PBEsol. HSE06 has no fit of its own. It takes r²SCAN's, with the third order multiplied by 0.97, the ratio of the two methods' cubic forces in one shaken supercell.", "The conductivity is the lattice's alone, with three-phonon, four-phonon and natural isotope scattering, and is a mean over directions unless one is named. Relaxation times were summed over a mesh of 4,761 wavevectors, except in the three lowest branches, which our own script summed over 6,000 distinct ones that crowd towards Γ. There the three- and four-phonon rates are interpolated, with the three-phonon ones near Γ calculated on meshes two and four times as fine. For longer waves than were calculated, both are taken to fall as the square of the frequency. What the full solution of the Boltzmann equation adds to the relaxation times' result was taken from a mesh of 729 wavevectors, and the tunnelling between branches was added."], "known_error": "This method missed our pass mark against measurements at 300 K. For 11 impurities that give few free carriers, r²SCAN's added thermal resistivity is typically off by a factor of 1.6, either way, where the mark was 1.5. The worst three are off by 2.5 to 3, and the conductivity itself typically by 22%. Of 21 pairs of their samples that differ clearly, 15 are in the right order. A twelfth impurity gave no result. No oxide is in that check. It's much worse for dopants that give free carriers. For five in Si, 3C-SiC and GaN, the measured added resistivity is typically four times r²SCAN's, and can be far more, probably because the carriers' own scattering is left out. So these values aren't those of a crystal with that many free carriers. The change in the force constants is cut off beyond the nearest atoms, in every method alike. Against r²SCAN's own forces for a frozen sound wave, on ten dopants, that put the bonds' part of the scattering off by about 10% in the middle of the acoustic band, and by a typical factor of 1.5 (2.7 at worst) at the lowest frequencies tested, either way. Against published calculations of 12 defects, r²SCAN's added resistivity is within 40% for nine. For three shallow dopants it's about two to four times smaller than theirs, which we haven't explained."}, "results": {"r²SCAN": {"mean_conductivity_at_300_K_without_free_carriers_W_per_m_K": {"pure": 24.6, "1e17 per cm³": 24.6, "1e18 per cm³": 24.6, "1e19 per cm³": 24.6, "1e20 per cm³": 24.0, "1e21 per cm³": 20.7}, "defects_per_cm3_that_lower_it_by": {"a tenth": 5.2e+20, "half": "over 1e21"}, "with_1e20_defects_per_cm3": {"fall_at_300_K_percent": 2.4, "added_thermal_resistivity_at_300_K_m_K_per_kW": 1.0, "conductivity_at_300_K_with_part_of_the_scattering_W_per_m_K": {"the change of mass alone": 24.6, "the change of the bonds alone": 24.0}, "other_conductivities_W_per_m_K": {"across c, at 300 K": {"pure": 27.8, "with_defects": 27.1}, "along c, at 300 K": {"pure": 18.2, "with_defects": 17.9}, "at 200 K": {"pure": 43.5, "with_defects": 41.7}, "at 400 K": {"pure": 17.2, "with_defects": 16.9}, "at 600 K": {"pure": 10.6, "with_defects": 10.5}, "with boundaries that limit free paths to 20 nm, at 300 K": {"pure": 5.76, "with_defects": 5.63}, "with boundaries that limit free paths to 100 nm, at 300 K": {"pure": 10.4, "with_defects": 10.1}, "with boundaries that limit free paths to 1000 nm, at 300 K": {"pure": 17.0, "with_defects": 16.4}}, "below_which_half_of_the_heat_is_carried_by_relaxation_times_at_300_K": {"frequency_THz": {"pure": 1.7}, "free_path_nm": {"pure": 180}}, "mean_scattering_rates_of_phonons_at_300_K_per_ns": {"0.5 THz": {"by_the_defects": 0.003, "by_their_mass_alone": 1.8e-05, "by_their_bonds_alone": 0.0029, "in_the_pure_crystal": 1.8}, "1 THz": {"by_the_defects": 0.041, "by_their_mass_alone": 0.0003, "by_their_bonds_alone": 0.041, "in_the_pure_crystal": 8.0}, "1.5 THz": {"by_the_defects": 0.18, "by_their_mass_alone": 0.0017, "by_their_bonds_alone": 0.18, "in_the_pure_crystal": 21}, "2 THz": {"by_the_defects": 0.48, "by_their_mass_alone": 0.0056, "by_their_bonds_alone": 0.49, "in_the_pure_crystal": 37}, "3 THz": {"by_the_defects": 29, "by_their_mass_alone": 0.49, "by_their_bonds_alone": 29, "in_the_pure_crystal": 130}, "4 THz": {"by_the_defects": 10, "by_their_mass_alone": 0.14, "by_their_bonds_alone": 10, "in_the_pure_crystal": 170}}}, "lowest_resonance": {"frequency_THz": 3.1}, "the_guest's_neighbours": [{"to": "6 O", "distance_Å": 2.1, "stretching_constant_eV_per_Å2": 6.3}], "In's_neighbours_in_the_pure_crystal": [{"to": "6 O", "distance_Å": 2.19, "stretching_constant_eV_per_Å2": 4.3}], "principal_stiffnesses_against_moving_that_atom_alone_eV_per_Å2": {"Sn": [17.1, 27.4, 27.4], "In in the pure crystal": [10.3, 19.5, 19.5]}}, "HSE06": {"mean_conductivity_at_300_K_without_free_carriers_W_per_m_K": {"pure": 25.5, "1e17 per cm³": 25.5, "1e18 per cm³": 25.5, "1e19 per cm³": 25.4, "1e20 per cm³": 24.8, "1e21 per cm³": 21.3}, "defects_per_cm3_that_lower_it_by": {"a tenth": 4.9e+20, "half": "over 1e21"}, "with_1e20_defects_per_cm3": {"fall_at_300_K_percent": 2.6, "added_thermal_resistivity_at_300_K_m_K_per_kW": 1.0, "conductivity_at_300_K_with_part_of_the_scattering_W_per_m_K": {"the change of mass alone": 25.5, "the change of the bonds alone": 24.8}, "other_conductivities_W_per_m_K": {"across c, at 300 K": {"pure": 28.7, "with_defects": 27.9}, "along c, at 300 K": {"pure": 19.1, "with_defects": 18.7}, "at 200 K": {"pure": 44.8, "with_defects": 42.9}, "at 400 K": {"pure": 17.8, "with_defects": 17.4}, "at 600 K": {"pure": 11.0, "with_defects": 10.9}, "with boundaries that limit free paths to 20 nm, at 300 K": {"pure": 5.88, "with_defects": 5.72}, "with boundaries that limit free paths to 100 nm, at 300 K": {"pure": 10.7, "with_defects": 10.3}, "with boundaries that limit free paths to 1000 nm, at 300 K": {"pure": 17.4, "with_defects": 16.8}}, "below_which_half_of_the_heat_is_carried_by_relaxation_times_at_300_K": {"frequency_THz": {"pure": 1.7}, "free_path_nm": {"pure": 180}}, "mean_scattering_rates_of_phonons_at_300_K_per_ns": {"0.5 THz": {"by_the_defects": 0.003, "by_their_mass_alone": 1.7e-05, "by_their_bonds_alone": 0.003, "in_the_pure_crystal": 1.7}, "1 THz": {"by_the_defects": 0.041, "by_their_mass_alone": 0.00029, "by_their_bonds_alone": 0.042, "in_the_pure_crystal": 8.2}, "1.5 THz": {"by_the_defects": 0.18, "by_their_mass_alone": 0.0017, "by_their_bonds_alone": 0.18, "in_the_pure_crystal": 20}, "2 THz": {"by_the_defects": 0.5, "by_their_mass_alone": 0.0054, "by_their_bonds_alone": 0.51, "in_the_pure_crystal": 35}, "3 THz": {"by_the_defects": 34, "by_their_mass_alone": 0.65, "by_their_bonds_alone": 34, "in_the_pure_crystal": 120}, "4 THz": {"by_the_defects": 14, "by_their_mass_alone": 0.14, "by_their_bonds_alone": 14, "in_the_pure_crystal": 170}}}, "lowest_resonance": {"frequency_THz": 3.2}, "the_guest's_neighbours": [{"to": "6 O", "distance_Å": 2.09, "stretching_constant_eV_per_Å2": 6.1}], "In's_neighbours_in_the_pure_crystal": [{"to": "6 O", "distance_Å": 2.19, "stretching_constant_eV_per_Å2": 4.1}], "principal_stiffnesses_against_moving_that_atom_alone_eV_per_Å2": {"Sn": [17.2, 27.7, 27.7], "In in the pure crystal": [10.3, 19.5, 19.5]}}, "PBEsol": {"mean_conductivity_at_300_K_without_free_carriers_W_per_m_K": {"pure": 23.3, "1e17 per cm³": 23.3, "1e18 per cm³": 23.3, "1e19 per cm³": 23.2, "1e20 per cm³": 22.7, "1e21 per cm³": 19.5}, "defects_per_cm3_that_lower_it_by": {"a tenth": 5e+20, "half": "over 1e21"}, "with_1e20_defects_per_cm3": {"fall_at_300_K_percent": 2.6, "added_thermal_resistivity_at_300_K_m_K_per_kW": 1.2, "conductivity_at_300_K_with_part_of_the_scattering_W_per_m_K": {"the change of mass alone": 23.3, "the change of the bonds alone": 22.7}, "other_conductivities_W_per_m_K": {"across c, at 300 K": {"pure": 26.2, "with_defects": 25.5}, "along c, at 300 K": {"pure": 17.5, "with_defects": 17.1}, "at 200 K": {"pure": 41.0, "with_defects": 39.2}, "at 400 K": {"pure": 16.3, "with_defects": 16.0}, "at 600 K": {"pure": 10.2, "with_defects": 10.1}, "with boundaries that limit free paths to 20 nm, at 300 K": {"pure": 5.48, "with_defects": 5.34}, "with boundaries that limit free paths to 100 nm, at 300 K": {"pure": 9.81, "with_defects": 9.49}, "with boundaries that limit free paths to 1000 nm, at 300 K": {"pure": 16.0, "with_defects": 15.5}}, "below_which_half_of_the_heat_is_carried_by_relaxation_times_at_300_K": {"frequency_THz": {"pure": 1.6}, "free_path_nm": {"pure": 190}}, "mean_scattering_rates_of_phonons_at_300_K_per_ns": {"0.5 THz": {"by_the_defects": 0.0038, "by_their_mass_alone": 2e-05, "by_their_bonds_alone": 0.0038, "in_the_pure_crystal": 1.9}, "1 THz": {"by_the_defects": 0.051, "by_their_mass_alone": 0.00033, "by_their_bonds_alone": 0.051, "in_the_pure_crystal": 8.4}, "1.5 THz": {"by_the_defects": 0.22, "by_their_mass_alone": 0.0019, "by_their_bonds_alone": 0.22, "in_the_pure_crystal": 22}, "2 THz": {"by_the_defects": 0.59, "by_their_mass_alone": 0.0069, "by_their_bonds_alone": 0.6, "in_the_pure_crystal": 40}, "3 THz": {"by_the_defects": 19, "by_their_mass_alone": 0.26, "by_their_bonds_alone": 18, "in_the_pure_crystal": 120}, "4 THz": {"by_the_defects": 17, "by_their_mass_alone": 0.15, "by_their_bonds_alone": 17, "in_the_pure_crystal": 190}}}, "lowest_resonance": {"frequency_THz": 3.0}, "the_guest's_neighbours": [{"to": "6 O", "distance_Å": 2.11, "stretching_constant_eV_per_Å2": 5.8}], "In's_neighbours_in_the_pure_crystal": [{"to": "6 O", "distance_Å": 2.19, "stretching_constant_eV_per_Å2": 4.1}], "principal_stiffnesses_against_moving_that_atom_alone_eV_per_Å2": {"Sn": [15.6, 25.4, 25.4], "In in the pure crystal": [9.7, 18.4, 18.4]}}}, "agreement": "At 300 K, 1e20 of these defects per cm³ lower the mean conductivity by 2.4% in r²SCAN, 2.6% in HSE06 and 2.6% in PBEsol. So the methods agree closely on the added resistivity, whose largest value is 1.15 times the smallest. Beside that of the In that it replaces, the guest's mean stiffness is 46% higher in r²SCAN, 47% higher in HSE06 and 43% higher in PBEsol. In every method the change of the bonds alone scatters more than that of mass. The lowest resonance is at 3.1 THz in r²SCAN, 3.2 THz in HSE06 and 3.0 THz in PBEsol.", "structure": {"host": {"cell_in_Å": {"r²SCAN": {"a": 3.317, "c": 25.809}, "HSE06": {"a": 3.313, "c": 25.837}, "PBEsol": {"a": 3.317, "c": 25.791}}, "sites_in_r²SCAN": [["Zn", "3a", 0.0, 0.0, -0.0004], ["In", "3a", 0.0, 0.0, 0.2153], ["Ga", "3a", 0.0, 0.0, 0.4313], ["O", "3a", 0.0, 0.0, 0.0973], ["O", "3a", 0.0, 0.0, 0.3548], ["O", "3a", 0.0, 0.0, 0.507], ["O", "3a", 0.0, 0.0, 0.9232]], "starting_structure": "a calculated one from the Materials Project"}, "the_guest's_place_in_r²SCAN_as_fractions_of_the_cell": [0.0, 0.0, 0.216], "nearby_atoms_in_r²SCAN_in_Å_from_the_guest_with_x_along_a_and_y_in_the_plane_of_a_and_b": [["Sn", 0.0, 0.0, 0.0], ["O", -1.57, 0.91, 1.05], ["O", 0.0, -1.82, 1.05], ["O", -1.57, -0.91, -1.06], ["O", 1.57, 0.91, 1.05], ["O", 0.0, 1.82, -1.06], ["O", 1.57, -0.91, -1.06], ["O", 0.0, 0.0, -3.08], ["In", 1.66, -2.88, -0.01], ["In", 1.66, 2.88, -0.01], ["In", -1.66, 2.88, -0.01], ["In", 3.33, 0.0, -0.01], ["In", -3.33, 0.0, -0.01], ["In", -1.66, -2.88, -0.01]]}, "notes": {"on all the methods": ["These values are for this defect alone, spread at random, with no clusters or precipitates. The higher concentrations may be far more than the crystal can dissolve.", "A charged defect comes with free carriers or with other defects that balance its charge, and their own scattering is left out, as is any heat that carriers conduct. For a shallow dopant, the free carriers can scatter more than the dopant does.", "The charge's pull on the ions is included only within the supercell. In 16 tests in r²SCAN, carrying it on to 11 Å by Coulomb's law typically raised the added resistivity by about 10% (from −4 to +21%), so it's probably a little low here, unless other charges screen that pull. The rates at the lowest frequencies typically rose by half, and at most nearly threefold, while some others fell. In 56 more tests it moved the lowest resonance by over 10% in about a tenth, and at most by a factor of two.", "Spin–orbit coupling is left out.", "In r²SCAN, the added resistivity at 1e20 per cm³ changes by 0.12% without the finest mesh of wavevectors, by relaxation times, and by 1.5% if the second neighbours' own force constants come from the strain alone.", "The real material's atoms are disordered, which scatters phonons strongly. This ordered model conducts much better, so a defect lowers its conductivity by a larger share.", "The pure crystal's own force constants and scattering rates were calculated once beforehand, in 1,491 core-hours, which the runs below leave out.", "VASP prints its BRMIX warning once in a charged cell's first, rough run, since that starts from neutral atoms' density. That one is harmless."]}, "run_times": ["r²SCAN relaxation in VASP (63 atoms): 479 s on 16 vCPUs (AMD EPYC).", "r²SCAN force constants in VASP (63 atoms): 3,026 s on 16 vCPUs (AMD EPYC).", "the change in the force constants, and the supercell's stability, 4 runs: 1 to 3 s each on 4 vCPUs (AMD EPYC, Intel Xeon).", "r²SCAN relaxation in VASP (175 atoms): 1,850 s on 32 vCPUs (AMD EPYC).", "r²SCAN force constants in VASP, 3 runs (175 atoms): 3,465 to 4,299 s each on 32 vCPUs (AMD EPYC, Intel Xeon).", "the T-matrix, and the Boltzmann equation in phono3py, 3 runs: 200 to 249 s each on 16 vCPUs (AMD EPYC, Intel Xeon).", "the scattering's phase shifts, for any resonances, 3 runs: 81 to 97 s each on 16 vCPUs (AMD EPYC, Intel Xeon).", "HSE06 relaxation in VASP (63 atoms): 862 s on 16 vCPUs (AMD EPYC).", "HSE06 force constants in VASP, 3 runs (63 atoms): 1,952 to 2,088 s each on 16 vCPUs (AMD EPYC).", "PBEsol relaxation in VASP (63 atoms): 169 s on 16 vCPUs (AMD EPYC).", "PBEsol force constants in VASP (63 atoms): 1,451 s on 16 vCPUs (AMD EPYC)."]}